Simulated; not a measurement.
{"film": "amorphous SiO₂ with one OH group to six Si", "guest": "Bi", "charge": "+1", "method": "Plane-wave PAW DFT in our DFT code, at Γ, in fixed periodic cells with one added atom of the guest. Many starts were proposed by a learned potential, and r²SCAN found every structure here, with a cutoff of 330 eV, coarse grids and a held total spin. Energies are single points at those structures, with a free spin and the program's search for lower electronic states, in r²SCAN, r²SCAN+rVV10 and PBEsol at 570 eV, and in HSE06 and DD-PBE0 at 510 eV. (The cutoffs are smooth, and the program's warnings quote their upper ends, 10% higher.) Another method may prefer another site, spin or path than r²SCAN's. DD-PBE0 is PBE0 with 1/ε∞ of exact exchange, here 0.47. A full shell with a wide gap was tested for a magnetic state only in r²SCAN. There is no spin–orbit coupling, and no thermal or zero-point term. A cell's highest filled and lowest empty Kohn–Sham levels are given where they lie at the guest, shifted for its images, which can put them outside the gap.", "cells": "The film is modelled by 5 periodic cells, with no surface, which were chosen from 12 for a low energy and a wide gap. Each was built from chosen groups, with no dangling bond, by Wooten, Winer and Weaire's bond switching on our own rough springs, at a chosen 2.15 g/cm³, so its chemistry is assumed, and a deposited film has more defects. The learned potential PET-MAD-S 1.6 then relaxed each, with or without a brief anneal, and kept whichever of 60 or more local disturbances lowered it, and r²SCAN+rVV10 relaxed it to zero stress. This record uses 3 of them.", "check_against_measurements": "This film and charge haven't been checked. In the method's main check, which it missed, singly charged ions' barriers in SiO₂ and As₂Se₃ were about a quarter too low. Six looser comparisons were from 56% too low to 31% too high, and four disputed or doubtful measurements were missed by factors of 2 to 9.", "known_errors": "Cells' barriers scatter by a median 21% of their mean. A missed chain leaves a barrier too high, and a missed site too low. Searched twice as hard from another seed, 11 barriers under 2.8 eV moved by a mean of 7% (37% at worst). Higher ones are usually too high: 11 moved by a mean of 12% (39% at worst), mostly downwards. The RPA, at r²SCAN's structures, differed from 113 full shells' barriers by a mean of 4%, and VASP's r²SCAN from 14 barriers by 1%. In cells four times as large, 9 barriers at charge +1 moved by a mean of 1.4%, and 3 other saddles weren't found again. Real films have rarer and deeper traps, and other defects, than a few small cells do.", "film_alone": {"atoms_in_a_cell": {"Si": 36, "O": 75, "H": 6}, "density_g_per_cm3": 2.2, "r²SCAN_permittivity_at_Γ_as_a_median_of_three_cells": {"static": 3.94, "optical": 2.13}, "gap_at_Γ_eV": {"r²SCAN": 6.36, "r²SCAN+rVV10": 6.23, "PBEsol": 5.64, "HSE06": 7.5, "DD-PBE0": 10.59}}, "definitions": "A cell's barrier is the highest top on the lowest chain of hops found that takes the guest from its lowest site to a site at least 10 Å away, and counts from the lowest site. The search, in r²SCAN, pulled the guest from the low sites in many directions, ran elastic bands between some of them, converged the saddles that mattered, and relaxed to both sides of each. The other methods were run only at the first site and r²SCAN's one or two highest tops, so they can miss their own highest. It's that atom's own barrier, with no field and no other defect. The charge is the whole cell's, and the barrier has no correction for its images. The film's strain energy is that of its atoms as they stand, with the guest taken away, over the untouched film. Its lasting change compares the last site with the first, each emptied and relaxed. Two of the film's atoms count as bonded up to 0.33 Å over their covalent radii's sum, unless both are Si, Ge, B or P and they share two or more N, O or C neighbours. A bond is listed as broken or made only if their distance also changes by over 0.5 Å, and a metal's contacts with metals, Si or Ge aren't listed.", "this_charge's_mean_energy_over_the_stablest_at_mid-gap_eV": {"r²SCAN": 0.0, "HSE06": 0.0}, "mean_barrier_eV": {"r²SCAN": 2.05, "r²SCAN+rVV10": 2.02, "PBEsol": 1.86, "HSE06": 2.04, "DD-PBE0": 2.04}, "methods_spread_percent_of_r²SCAN's": 9, "methods_agree_on_the_cells'_order": true, "rates": {"about": "log₁₀ of the rate a second of such a move, from each method's mean barrier, with an assumed prefactor of 10¹³ a second, no field, and the film and the charge unchanged. An error of 0.2 eV is 1.5 powers of ten at 400 °C.", "100 °C": {"r²SCAN": -14.7, "r²SCAN+rVV10": -14.3, "PBEsol": -12.1, "HSE06": -14.6, "DD-PBE0": -14.6, "r²SCAN's_slowest_and_fastest_cells": [-22.1, -8.4]}, "400 °C": {"r²SCAN": -2.3, "r²SCAN+rVV10": -2.1, "PBEsol": -0.9, "HSE06": -2.3, "DD-PBE0": -2.3, "r²SCAN's_slowest_and_fastest_cells": [-6.4, 1.1]}}, "by_cell": {"cell 1": {"search": "4 paths that a learned potential proposed, 359 pulls (21 of them drawing together atoms of the film that had lost a bond) and 25 bands met 116 sites and 39 converged saddles, in 13,306 force calls, of which the last 3,833 gained little or nothing.", "barrier_eV": {"r²SCAN": 1.98, "r²SCAN+rVV10": 1.97, "PBEsol": 1.76, "HSE06": 2.0, "DD-PBE0": 2.18}, "r²SCAN": {"lowest_site": {"film's_bonds_changed": {"broken": {"O–H": 2}, "made": {"O–H": 1}}, "neighbours_Å": "H 1.80, O 2.05, O 2.33", "guest's_Bader_charge_e": 1.7, "cell's_moment_μB": 0, "lowest_empty_level": {"over_the_film's_valence_edge_eV": 3.94, "share_on_the_guest": 0.51}, "film's_strain_energy_eV": 5.99, "atoms_within_3.6_Å_of_the_guest_xyz": "H -1.17 -0.33 -1.32; O -0.53 -1.59 1.19; O -1.95 0.86 0.96; O 1.06 -2.12 -1.49; H -1.94 1.81 1.27; O 0.21 1.84 2.66; O 0.54 2.96 -1.36; Si -1.97 -2.13 1.66; O 2.93 -1.59 0.22; Si -3.42 0.16 0.63; O -3.15 -1.43 0.75"}, "highest_top": {"distance_from_the_lowest_site_Å": 0.6, "film's_bonds_changed_since_then": "none", "neighbours_Å": "H 1.90, O 2.38, O 2.71", "guest's_Bader_charge_e": 1.16, "cell's_moment_μB": 0, "highest_filled_level": {"over_the_film's_valence_edge_eV": 1.47, "share_on_the_guest": 0.42}, "lowest_empty_level": {"over_the_film's_valence_edge_eV": 3.87, "share_on_the_guest": 0.47}, "film's_strain_energy_eV": 2.8, "atoms_within_3.6_Å_of_the_guest_xyz": "H 0.58 -0.59 1.71; O -0.31 -1.62 1.57; O -1.74 0.83 1.40; O 1.27 -2.17 -1.01; H -1.71 1.77 1.71; O 0.72 2.88 -0.85; O -1.26 -2.88 -1.13; Si -3.22 0.14 1.11; Si -1.76 -2.14 2.13; O -2.94 -1.45 1.22; O -1.16 2.22 -2.55"}, "hops": [{"top_eV": 1.14, "neighbours_at_the_top_Å": "H 1.81, O 2.02, O 2.49, O 2.69", "next_site_eV": 0.94, "neighbours_there_Å": "H 1.79, O 2.04, O 2.36, O 2.70", "guest_moves_Å": 2.8, "film's_largest_move_Å": 3.6}, {"top_eV": 1.51, "neighbours_at_the_top_Å": "H 1.76, O 2.07, O 2.39, O 2.70", "next_site_eV": 0.72, "neighbours_there_Å": "H 1.80, O 2.09, O 2.44, O 2.57", "guest_moves_Å": 1.4, "film's_largest_move_Å": 3.3}, {"top_eV": 1.95, "neighbours_at_the_top_Å": "H 1.82, O 2.06, O 2.54, O 2.61", "next_site_eV": 0.15, "neighbours_there_Å": "H 1.80, O 2.06, O 2.37, O 2.67", "guest_moves_Å": 4.5, "film's_largest_move_Å": 4.2, "lesser_sites_passed": 1}, {"top_eV": 1.98, "neighbours_at_the_top_Å": "H 1.90, O 2.38, O 2.71", "next_site_eV": 0.77, "neighbours_there_Å": "O 2.39, O 2.45, O 2.72", "guest_moves_Å": 0.3, "film's_largest_move_Å": 2.6}, {"top_eV": 1.48, "neighbours_at_the_top_Å": "O 2.42, O 2.64", "next_site_eV": 1.33, "neighbours_there_Å": "O 2.48, O 2.50, O 2.55", "guest_moves_Å": 6.6, "film's_largest_move_Å": 1.2, "lesser_sites_passed": 5}, {"top_eV": 0.97, "top_is": "the highest point of a pull or a band, as no saddle converged", "neighbours_at_the_top_Å": "O 2.53, O 2.62", "next_site_eV": 1.09, "neighbours_there_Å": "O 2.46, O 2.57, O 2.64, O 2.64", "guest_moves_Å": 4.5, "film's_largest_move_Å": 1.0, "lesser_sites_passed": 3}], "film's_bonds_changed_at_the_end": {"made": {"O–H": 1}}, "lasting_change_in_the_film_eV": 0.0}}, "cell 2": {"search": "9 paths that a learned potential proposed, 437 pulls (18 of them drawing together atoms of the film that had lost a bond) and 14 bands met 152 sites and 50 converged saddles, in 15,433 force calls, of which the last 3,784 gained little or nothing.", "barrier_eV": {"r²SCAN": 1.59, "r²SCAN+rVV10": 1.55, "PBEsol": 1.38, "HSE06": 1.58, "DD-PBE0": 1.63}, "r²SCAN": {"lowest_site": {"film's_bonds_changed": {"broken": {"O–H": 1}}, "neighbours_Å": "H 1.81, O 2.06, O 2.52", "guest's_Bader_charge_e": 1.73, "cell's_moment_μB": 0, "highest_filled_level": {"over_the_film's_valence_edge_eV": -0.47, "share_on_the_guest": 0.2}, "lowest_empty_level": {"over_the_film's_valence_edge_eV": 3.36, "share_on_the_guest": 0.55}, "film's_strain_energy_eV": 5.99, "atoms_within_3.6_Å_of_the_guest_xyz": "H 0.52 1.41 -1.01; O 0.67 -1.25 -1.49; O -2.16 1.25 -0.38; O -2.12 -1.67 -0.60; H -1.99 -2.50 -0.12; O -1.74 1.79 2.06; O 2.64 1.39 1.45; O -2.12 -0.12 -2.59; Si 1.64 -1.19 -2.78; O -0.12 -3.32 1.04; O -0.46 -1.66 3.12; Si -2.76 1.21 -1.92"}, "highest_top": {"distance_from_the_lowest_site_Å": 1.7, "film's_bonds_changed_since_then": {"broken": {"O–H": 1}, "made": {"O–H": 2}}, "neighbours_Å": "O 2.17, H 2.30, O 2.48, O 2.70", "guest's_Bader_charge_e": 0.96, "cell's_moment_μB": 0, "highest_filled_level": {"over_the_film's_valence_edge_eV": 2.36, "share_on_the_guest": 0.5}, "lowest_empty_level": {"over_the_film's_valence_edge_eV": 4.56, "share_on_the_guest": 0.51}, "film's_strain_energy_eV": 3.08, "atoms_within_3.6_Å_of_the_guest_xyz": "O -0.44 -1.17 -1.77; H 1.80 -0.02 -1.43; O -1.00 1.89 -1.26; O 0.86 -1.10 2.31; H 0.98 -1.02 -2.34; O -0.53 2.54 1.16; O 1.13 -2.75 0.23; O 1.94 -0.61 -2.36; Si -1.60 2.82 -0.03; O -0.63 0.95 3.19; Si 0.97 -2.69 1.86; Si -1.23 -1.00 -3.17"}, "hops": [{"top_eV": 0.77, "neighbours_at_the_top_Å": "H 1.81, O 2.24, H 2.28, O 2.29, O 2.44", "next_site_eV": 0.24, "neighbours_there_Å": "H 1.81, O 2.10, O 2.35, O 2.44", "guest_moves_Å": 0.5, "film's_largest_move_Å": 2.7}, {"top_eV": 1.59, "neighbours_at_the_top_Å": "O 2.17, H 2.30, O 2.48, O 2.70", "next_site_eV": 0.94, "neighbours_there_Å": "O 2.40, O 2.52, O 2.61, O 2.70", "guest_moves_Å": 1.4, "film's_largest_move_Å": 3.7, "lesser_sites_passed": 2}, {"top_eV": 1.46, "neighbours_at_the_top_Å": "O 2.44, O 2.51", "next_site_eV": 0.96, "neighbours_there_Å": "O 2.52, O 2.53, O 2.59, O 2.62", "guest_moves_Å": 4.5, "film's_largest_move_Å": 1.7, "lesser_sites_passed": 5}, {"top_eV": 1.51, "neighbours_at_the_top_Å": "O 2.38, O 2.56", "next_site_eV": 1.13, "neighbours_there_Å": "O 2.41, O 2.54, O 2.58, O 2.70", "guest_moves_Å": 3.1, "film's_largest_move_Å": 2.0, "lesser_sites_passed": 3}, {"top_eV": 0.53, "neighbours_at_the_top_Å": "O 2.34, O 2.57", "next_site_eV": 0.8, "neighbours_there_Å": "O 2.44, O 2.47", "guest_moves_Å": 1.9, "film's_largest_move_Å": 1.1, "lesser_sites_passed": 1}, {"top_eV": 0.59, "neighbours_at_the_top_Å": "O 2.32, O 2.59", "next_site_eV": 0.86, "neighbours_there_Å": "O 2.35, O 2.54, O 2.63", "guest_moves_Å": 2.8, "film's_largest_move_Å": 1.6, "lesser_sites_passed": 1}], "film's_bonds_changed_at_the_end": {"made": {"O–H": 1}}, "lasting_change_in_the_film_eV": 0.0}}, "cell 3": {"search": "12 paths that a learned potential proposed, 231 pulls (14 of them drawing together atoms of the film that had lost a bond) and 10 bands met 122 sites and 35 converged saddles, in 10,277 force calls, of which the last 4,082 gained little or nothing.", "barrier_eV": {"r²SCAN": 2.6, "r²SCAN+rVV10": 2.54, "PBEsol": 2.46, "HSE06": 2.55, "DD-PBE0": 2.31}, "r²SCAN": {"lowest_site": {"film's_bonds_changed": {"broken": {"O–H": 1}}, "neighbours_Å": "H 1.81, O 2.09, O 2.43", "guest's_Bader_charge_e": 1.72, "cell's_moment_μB": 0, "highest_filled_level": {"over_the_film's_valence_edge_eV": -0.44, "share_on_the_guest": 0.26}, "lowest_empty_level": {"over_the_film's_valence_edge_eV": 3.84, "share_on_the_guest": 0.51}, "film's_strain_energy_eV": 6.08, "atoms_within_3.6_Å_of_the_guest_xyz": "H 0.71 -0.26 -1.64; O -0.98 -1.84 -0.16; O 1.97 -0.87 1.12; O -0.97 -1.41 2.33; O 0.26 2.96 -0.76; H 2.01 -1.72 1.60; O -2.80 1.06 -0.89; Si -1.45 -2.51 1.23; O 2.95 1.12 -0.03; O -1.67 2.69 0.89; Si 3.46 -0.15 0.85"}, "highest_top": {"distance_from_the_lowest_site_Å": 10.2, "film's_bonds_changed_since_then": {"made": {"O–H": 1}}, "neighbours_Å": "O 2.40, O 2.41, O 2.55", "guest's_Bader_charge_e": 0.8, "cell's_moment_μB": 0.0, "guest's_Hirshfeld_moment_μB": 0.01, "highest_filled_level": {"over_the_film's_valence_edge_eV": 2.93, "share_on_the_guest": 0.69}, "lowest_empty_level": {"over_the_film's_valence_edge_eV": 4.3, "share_on_the_guest": 0.58}, "film's_strain_energy_eV": 1.26, "atoms_within_3.6_Å_of_the_guest_xyz": "O 2.36 -0.41 -0.09; O 1.12 0.75 -2.00; O -2.13 1.39 0.17; O 1.23 -2.20 1.31; O -2.64 -1.06 0.42; Si 2.63 0.49 -1.42; Si -2.84 0.33 1.17; O -1.93 0.32 2.51; Si 2.68 -1.83 0.67; O -0.75 3.06 -1.39; Si -2.20 2.72 -0.77; O -1.20 -3.26 0.95"}, "hops": [{"top_eV": 1.97, "neighbours_at_the_top_Å": "H 1.93, O 2.42", "next_site_eV": 0.83, "neighbours_there_Å": "O 2.45, O 2.51, O 2.73", "guest_moves_Å": 0.5, "film's_largest_move_Å": 2.6}, {"top_eV": 1.32, "neighbours_at_the_top_Å": "O 2.45, O 2.49, O 2.58", "next_site_eV": 0.94, "neighbours_there_Å": "O 2.51, O 2.52, O 2.67", "guest_moves_Å": 4.4, "film's_largest_move_Å": 0.5, "lesser_sites_passed": 1}, {"top_eV": 1.64, "neighbours_at_the_top_Å": "O 2.35, O 2.52", "next_site_eV": 1.32, "neighbours_there_Å": "O 2.50, O 2.52, O 2.63", "guest_moves_Å": 4.0, "film's_largest_move_Å": 0.7, "lesser_sites_passed": 2}, {"top_eV": 1.41, "neighbours_at_the_top_Å": "O 2.44, O 2.58", "next_site_eV": 1.44, "neighbours_there_Å": "O 2.43, O 2.48, O 2.60", "guest_moves_Å": 2.4, "film's_largest_move_Å": 1.6, "lesser_sites_passed": 2}, {"top_eV": 2.37, "neighbours_at_the_top_Å": "O 2.31, O 2.35", "next_site_eV": 1.91, "neighbours_there_Å": "O 2.40, O 2.46, O 2.55, O 2.71", "guest_moves_Å": 4.0, "film's_largest_move_Å": 1.8, "lesser_sites_passed": 4}, {"top_eV": 2.6, "neighbours_at_the_top_Å": "O 2.40, O 2.41, O 2.55", "next_site_eV": 1.56, "neighbours_there_Å": "O 2.44, O 2.58, O 2.59, O 2.60", "guest_moves_Å": 4.8, "film's_largest_move_Å": 0.7, "lesser_sites_passed": 1}], "film's_bonds_changed_at_the_end": {"made": {"O–H": 1}}, "lasting_change_in_the_film_eV": -0.06}}}, "doubts": ["Some of these results are doubtful; see the notes after them."], "notes_on_the_results": {"doubts": ["In the single step over the highest top in cell 1, one of the film's atoms moves 2.6 Å, and the guest only 0.3 Å. That may be what frees the guest, or a lower chain may avoid it.", "In the single step over the highest top in cell 2, one of the film's atoms moves 1.6 Å, and the guest only 0.4 Å. That may be what frees the guest, or a lower chain may avoid it."]}, "run_times": ["further relaxations at one charge, in r²SCAN at the searches' cutoff, in our DFT code, 3 runs (118 atoms): 80 to 96 s each on one H100.", "a stretch of the search for hops, in r²SCAN at the searches' cutoff, in our DFT code, 7 runs (118 atoms): 322 to 1,348 s each on one H100.", "searches for saddles and their ends with a learned potential, and not DFT, 6 runs (118 atoms): 204 to 314 s each on one shared H100.", "saddles from proposed paths, in r²SCAN at the searches' cutoff, in our DFT code, 3 runs (118 atoms): 88 to 243 s each on one H100.", "bands that could complete a lower chain, in r²SCAN at the searches' cutoff, in our DFT code, 3 runs (118 atoms): 30 to 47 s each on one H100.", "single points in r²SCAN, with the search for lower states, in our DFT code, 12 runs (117 to 118 atoms): 60 to 2,806 s each on 8 vCPUs (AMD EPYC 9755).", "single points in r²SCAN, then r²SCAN+rVV10, then PBEsol, with the search for lower states, in our DFT code, 8 runs (118 atoms): 162 to 933 s each on 8 vCPUs (AMD EPYC 9755).", "single points in HSE06, then DD-PBE0, with the search for lower states, in our DFT code, 8 runs (118 atoms): 29 to 89 s each on one H100.", "relaxations of the film with the guest taken out, in r²SCAN at the searches' cutoff, in our DFT code, 3 runs (117 atoms): 293 to 677 s each on 4 vCPUs (AMD EPYC 9755)."]}